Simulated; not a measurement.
{"film": "amorphous In–Ga–Zn oxide (In:Ga:Zn = 2:1:3)", "defect": "one H in an oxygen vacancy", "series": "Single H atoms in oxygen vacancies in amorphous In–Ga–Zn oxide (In:Ga:Zn = 2:1:3), from site to site", "method": "Plane-wave PAW DFT in our DFT code, at the one k-point (¼, ¼, ¼) and at the film's own fixed lattice. r²SCAN found the structures, with the middle of a smooth cutoff at 330 eV in the searches and then at 540 eV. HSE06, DD-PBE0 and HISS are single points at those structures, at 510 eV. DD-PBE0 has 1/ε∞ = 0.26 of exact exchange, by the film's calculated ε∞, and HISS is a double range-separated hybrid. An even number of electrons was relaxed without spin, and then tested for a lower magnetic state in r²SCAN, but in the hybrids only at saddles with a narrow gap. \"HSE06, relaxed\" is no single point, but has each structure converged again in HSE06. At each charge DFT relaxed starting structures about the site, and for a full shell that stayed there a learned potential proposed more. The lowest form at the site was taken, which needn't be the lowest in the cell. Where hops were searched, it then settled, step by step, into any lower minimum that it reaches with its electrons kept, either over less than 0.2 eV or, if that minimum is no hop away, by a way no higher than its lowest hop. Values are for the settled form unless they say otherwise. Only forms with the H on metal were searched, and a hydroxyl beside trapped electrons may lie lower. Further electrons count as the defect's if a metal within 4.2 Å of the H has a good share of them, so their trap may be a new bond beside it. Some starts at −1 moved metals or an O by 1 to 3 Å to make room for one, and how fast such a form arises is unknown. The learned potential followed up only the first round of those starts, and only where that gave a new or lower form. A formation energy has the Fermi level at the conduction edge, counts O from ½O₂ and H from ½H₂ at rest, and has Kumagai and Oba's correction for a charge's images. A level (q/q′) is the Fermi level at which those charges tie. Levels are counted from the same method's conduction edge in the perfect cell, with its atoms at rest, so a negative one is in the gap and a positive one in the band. That edge is at Γ, from a 2×2×2 mesh. Electrons that spread over more than a quarter of the atoms are the band's, and give no value. Atoms' shares and charges, lengths and harmonic wavenumbers are r²SCAN's. A free energy adds the ideal gas and three modes for each atom that comes or goes, and no other change in the film's vibrations or edges. To see whether the glass itself had relaxed, each full shell's form was undone, with any missing O put back in the best of up to 25 holes. A form one hop away wasn't, and may include such a gain. It's the end of one of the lowest few hops, and others may end lower. In, Ga and Zn count as bonded to O within 2.65, 2.35 and 2.5 Å, and to H within 2.45, 2.2 and 2.25. A bond to O is broken or made if it passes that by 0.15 Å on both sides. Coordinates are in Å from the O, the vacant site, the H or the middle of two H.", "film's_making": "The film is modelled by 7 cubic, periodic and stoichiometric cells of 162 atoms, with no surface and no hydrogen of their own. A learned potential cooled each from a melt, at 10 K/ps from 1,900 to 700 K, at no pressure. 3 more of this film's cells were dropped for beginning to crystallise. r²SCAN relaxed the cells to zero pressure, though a cube keeps a shear stress of about 1 GPa, and aged them: it put a vacancy (neutral, and +2) or a proton at each O, or a hydride beside each metal atom, relaxed, undid that and relaxed again, and kept any form that was over 0.04 eV lower with no O–O or metal–metal bond. A wider search can still find lower ones. A sputtered or ALD film isn't made so, and its structure may differ.", "known_errors": "At 34 sites r²SCAN's search was repeated with twice the effort and another seed. Of their 60 forms, 49 kept their energy within 0.05 eV. Seven came out lower, by up to 0.4 eV (about 30% of r²SCAN's gap), and four higher, by up to 0.75. Forms in five compositions were relaxed again in cells eight times as large, in r²SCAN at the lower cutoff and with no new search. Some bare vacancies then gave their electrons to the band, and fell by 0.4 to 1.5 eV (30% of r²SCAN's gap or more), so the small cell can hold forms that a film wouldn't. They were all three neutral ones whose filled level lay within 0.3 eV of the conduction edge, three of 13 from there to 0.7, and seven of nine at +1 within 0.6, but none of 13 deeper forms. With electrons kept at the defect, 39 levels moved by 0.05 eV (root mean square; 4% of that gap), and 81 formation energies by 0.06, but 20 others, in which more than five atoms move over 0.5 Å, by 0.18 (15%). At the same structures, 16 r²SCAN levels differed in VASP by 0.04 eV, and 40 formation energies by 0.07 (root mean squares; 3 and 5% of the gap). From each method's conduction edge, 29 levels lay on average 0.57 eV higher in r²SCAN than in the RPA with G₀W₀'s edge, and 0.40 higher in HSE06 (19 and 14% of G₀W₀'s gap). DD-PBE0's and HISS's differed from the RPA's by 2 and 5% of it (root mean squares), though their gaps are 17% wider. Those tests were made before starts that rearrange the film were added at −1. With about twice the starts, that form's energy then stayed within 0.05 eV at 11 of 16 sites, fell at two, by up to 0.7 eV (about half of r²SCAN's gap), and rose at three, by up to 0.5. In cells eight times as large, 20 forms with two electrons trapped beside one H were relaxed again too. Five of the nine whose filled level lay over r²SCAN's conduction edge or within 0.3 eV of it gave them to the band, but none of 11 deeper ones. With their electrons kept, their levels moved by 0.05 eV (root mean square; 3% of r²SCAN's gap). ", "lab_check": "We found no measured thermodynamic level or formation energy of this defect in an amorphous film, so those and their trends with composition are unchecked. In crystalline ZnO, r²SCAN makes H on an O site a shallow donor, as is observed. Five of hydrogen's harmonic wavenumbers in crystalline ZnO and In₂O₃ were 5.3% from measured ones in r²SCAN (root mean square, with the stretches' anharmonicity taken out), which just misses our bar of 5%. This defect's two were 8% low and 5% high. HSE06's gap of amorphous InGaZnO₄ is 21% under measured ones, and DD-PBE0's and HISS's are 8 to 9% over.", "cell": {"atoms": "In24 Ga12 Zn36 O90", "side_Å": 12.71, "film's_density_g/cm³": 6.06}, "site": "cell 5, site 154 (In3Zn), an O that was chosen at random, apart from its cell's others", "that_O_in_the_perfect_film": {"its_metals_(and_how_many_O_each_has)": "In at 2.10 Å (6 O), In at 2.10 Å (6 O), Zn at 2.17 Å (5 O), In at 2.26 Å (6 O)", "Bader_charge_e": -1.29, "electron's_potential_energy_over_the_mean_at_O_eV": 0.32, "atoms_within_3.5_Å_xyz": "O 0.00 0.00 0.00; In 1.70 -0.29 1.20; In -1.84 -0.79 -0.65; Zn -0.89 1.61 1.16; In 0.98 0.41 -1.99; O -2.09 1.50 -0.53; O 1.09 1.81 1.75; O 2.63 0.63 -0.53; O -0.77 -0.63 -2.63; O -0.91 -2.85 -0.34; O 0.58 -1.70 2.45; Zn -1.07 -2.54 1.59; Zn 0.98 -2.93 -0.88; O 2.46 -2.16 0.31; O 0.11 2.38 -2.40; O -2.26 0.91 2.43"}, "cell's_gap_eV": {"r²SCAN": 1.19, "HSE06": 2.26, "DD-PBE0": 3.05, "HISS": 3.2, "HSE06, relaxed": 2.31}, "calculated_static_permittivity_in_the_correction": 14.4, "charges": [{"charge": "+1", "starting_structures": "25", "hydrogen_is": "H on metal", "hydrogen": [{"nearest_O_Å": 2.59, "its_metals": "In at 1.95 Å (5 O), In at 1.98 Å (5 O)", "Bader_charge_e": -0.49}], "from_the_chosen_site_Å": 0.49, "film's_change": {"furthest_move": "In by 0.33 Å"}, "atoms_within_3.5_Å_xyz": "H 0.00 0.00 0.00; In 1.78 -0.02 0.81; In -1.67 -0.49 -0.93; Zn -0.85 2.07 1.01; O -1.78 1.72 -0.76; O 0.73 -1.45 2.08; O 1.12 2.08 1.32; O -0.75 -2.56 -0.71; Zn -0.93 -2.30 1.23; O -0.53 -0.27 -2.81; O 2.63 0.88 -0.94; In 1.30 0.74 -2.64; Zn 1.14 -2.64 -1.29; O 2.57 -1.86 -0.07; O -2.71 -1.44 0.81; O -2.20 1.26 2.18", "H's_wavenumbers_cm⁻¹": [1400, 751, 554], "formation_energy_eV": {"r²SCAN": 2.62, "HSE06": 2.61, "DD-PBE0": 2.97, "HISS": 3.24, "HSE06, relaxed": 2.65}, "of_which_the_images'_correction_in_r²SCAN_eV": 0.1, "a_lower_form_one_hop_away": {"hop": "from H on metal to a hydroxyl", "barrier_in_r²SCAN_eV": 1.5, "formation_energy_eV": {"r²SCAN": 2.36, "HSE06": 2.27, "DD-PBE0": 2.64, "HISS": 3.01, "HSE06, relaxed": 2.31}}, "to_add_for_a_free_energy_eV": {"note": "Those two gases can't be in equilibrium together. In H₂, water sets a far lower potential for O, which wasn't calculated."}}, {"charge": "0", "starting_structures": "5, of which 1 gave electrons to the conduction band", "hydrogen_is": "H on metal", "hydrogen": [{"nearest_O_Å": 2.54, "its_metals": "In at 1.93 Å (5 O), In at 2.00 Å (5 O)", "Bader_charge_e": -0.48}], "trapped_electrons": {"of_the_highest_filled_level": "In with 4 O has 19% (and gains 0.36 e), Zn with 3 O has 15% (and gains 0.17 e)", "closest_of_those_metals": "In–Zn at 3.08 Å, against 4.27 in the perfect film"}, "from_the_chosen_site_Å": 0.6, "film's_change": {"furthest_move": "In by 2.03 Å", "move_over_0.5_Å": "2 In, 2 Zn, 1 Ga and 1 O", "bonds_broken": "1 In–O, 2 Ga–O and 3 Zn–O", "bonds_made": "3 In–O and 3 Zn–O"}, "trapped_electrons'_Kohn–Sham_level_eV": {"r²SCAN": 0.13, "HSE06": -0.29, "DD-PBE0": -1.0, "HISS": -0.74, "HSE06, relaxed": -0.43}, "formation_energy_eV": {"r²SCAN": 4.0, "HSE06": 3.88, "DD-PBE0": 3.91, "HISS": 4.25, "HSE06, relaxed": 3.88}}, {"charge": "−1", "starting_structures": "76, of which 55 gave electrons to the conduction band, 5 trapped their charge elsewhere in the film and 1 went to another place or bonding", "hydrogen_is": "H on metal", "hydrogen": [{"nearest_O_Å": 2.566, "its_metals": "In at 1.97 Å (5 O), In at 1.97 Å (5 O)", "Bader_charge_e": -0.48}], "trapped_electrons": {"of_the_highest_filled_level": "In with 4 O has 21% (and gains 0.68 e), Zn with 3 O has 18% (and gains 0.35 e)", "closest_of_those_metals": "In–Zn at 2.65 Å, against 4.27 in the perfect film"}, "from_the_chosen_site_Å": 0.64, "film's_change": {"furthest_move": "In by 2.12 Å", "move_over_0.5_Å": "2 In, 3 Zn, 1 Ga and 3 O", "bonds_broken": "1 In–O, 2 Ga–O and 3 Zn–O", "bonds_made": "3 In–O and 3 Zn–O"}, "atoms_within_3.5_Å_xyz": "H 0.00 0.00 0.00; In -1.58 -0.47 -1.07; In 1.86 0.03 0.65; Zn -0.65 2.13 0.89; O -1.65 1.77 -0.86; O 0.75 -1.39 2.04; Zn -0.86 -2.20 1.16; O -0.68 -2.55 -0.76; O 1.28 2.17 1.15; O -0.67 -0.43 -2.93; O -2.66 -1.39 0.71; Zn 1.21 -2.55 -1.34; O 2.82 0.98 -0.97; O 2.52 -1.90 -0.03; O -2.04 1.35 2.08", "H's_wavenumbers_cm⁻¹": [1369, 771, 584], "trapped_electrons'_Kohn–Sham_level_eV": {"r²SCAN": 0.1, "HSE06": -0.39, "DD-PBE0": -1.1, "HISS": -0.81, "HSE06, relaxed": -0.52}, "formation_energy_eV": {"r²SCAN": 4.39, "HSE06": 4.06, "DD-PBE0": 3.75, "HISS": 4.16, "HSE06, relaxed": 4.03}, "of_which_the_images'_correction_in_r²SCAN_eV": 0.09, "to_add_for_a_free_energy_eV": {"note": "Those two gases can't be in equilibrium together. In H₂, water sets a far lower potential for O, which wasn't calculated."}}], "level_(+1/−1)_from_the_conduction_edge_eV": {"r²SCAN": 0.89, "HSE06": 0.72, "DD-PBE0": 0.39, "HISS": 0.46, "HSE06, relaxed": 0.69}, "that_level_with_the_lower_forms_one_hop_away_eV": {"r²SCAN": 1.02, "HSE06": 0.9, "DD-PBE0": 0.56, "HISS": 0.58, "HSE06, relaxed": 0.86}, "stable_charge_at_the_conduction_edge,_before_any_hop": {"r²SCAN": "+1", "HSE06": "+1", "DD-PBE0": "+1", "HISS": "+1", "HSE06, relaxed": "+1"}, "those_methods_agree_on_it": true, "formation_energy_of_this_site's_vacancy_with_no_H,_before_any_settling_elsewhere,_by_charge_eV": {"+2": {"r²SCAN": 2.6, "HSE06": 2.76, "DD-PBE0": 3.47, "HISS": 3.79, "HSE06, relaxed": 2.83}, "0": {"r²SCAN": 3.82, "HSE06": 3.63, "DD-PBE0": 3.68, "HISS": 4.15, "HSE06, relaxed": 3.61}}, "energy_of_filling_it_from_H₂,_for_each_H,_with_electrons_at_the_conduction_edge_eV": {"from charge 0 to +1": {"r²SCAN": -1.19, "HSE06": -1.01, "DD-PBE0": -0.71, "HISS": -0.91, "HSE06, relaxed": -0.97}, "from charge +2 to +1": {"r²SCAN": 0.02, "HSE06": -0.14, "DD-PBE0": -0.5, "HISS": -0.55, "HSE06, relaxed": -0.19}}, "notes": ["At charge 0, in r²SCAN, HSE06 and relaxed HSE06, the highest filled level lies over the conduction edge or within 0.6 eV of it, so in a larger cell the band may take its electrons.", "At charge −1, in r²SCAN, the highest filled level lies over the conduction edge or within 0.3 eV of it, so in a larger cell the band may take its electrons.", "At charge −1, the film doesn't go back once the defect is undone, but in r²SCAN stays 0.98 eV over where it began."], "note_on_the_runs": "A run of rough relaxations has up to four, with the time of all and the steps of the longest.", "run_times": ["rough r²SCAN relaxations of a search, in our DFT code, 12 runs (162 atoms): 36 to 307 s each on 8 vCPUs (AMD EPYC).", "relaxations with a learned potential, and not DFT, 2 runs (162 atoms): 5 to 7 s each on one shared H100.", "rough r²SCAN relaxations of a search, in our DFT code, 30 runs (162 atoms): 148 to 2,419 s each on 4 vCPUs (AMD EPYC, AMD EPYC 9755, Intel Xeon).", "r²SCAN relaxation and single point, in our DFT code, 5 runs (162 atoms): 265 to 1,463 s each on 8 vCPUs (AMD EPYC 9755, Intel Xeon).", "single points in HSE06, DD-PBE0, HISS, with the search for lower states, in our DFT code, 3 runs (162 atoms): 45 to 144 s each on one H100.", "HSE06 relaxation and single point, in our DFT code, 3 runs (162 atoms): 23 to 62 s each on one H100.", "r²SCAN force constants by finite differences, in our DFT code, 3 runs (162 atoms): 195 to 612 s each on 8 vCPUs (AMD EPYC, AMD EPYC 9755, Intel Xeon).", "the molecule O₂ in each method, in our DFT code (2 atoms): 46 s on one H200.", "the molecule H₂ in each method, in our DFT code (2 atoms): 46 s on one H200.", "single points in HSE06, DD-PBE0, HISS, with the search for lower states, in our DFT code (162 atoms): 1,589 s on 16 vCPUs (Intel Xeon).", "HSE06 relaxation and single point, in our DFT code (162 atoms): 527 s on 16 vCPUs (Intel Xeon).", "single points in r²SCAN, HSE06, DD-PBE0, HISS, with the search for lower states, in our DFT code (162 atoms): 7,338 s on 32 vCPUs (Intel Xeon).", "single points in HSE06, with the search for lower states, in our DFT code (162 atoms): 39 s on one H100."]}